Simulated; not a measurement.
{"formula": "Tl3PuSb2Te6", "space_group": "C2/m", "property": "Bader charges", "method": {"name": "r²SCAN+rVV10, with Bader's analysis of the density", "program": "our DFT code", "known_error": "In our tests on over 100 crystals, our DFT code's and VASP's mean charges of an element differed by 0.01 e in the median, and by about 0.3 e at most, in perchlorates, where our DFT code's match a calculation with all the electrons."}, "notes": ["A Bader charge is not an oxidation state: in a salt it's usually smaller, and in an alloy it also counts how the atoms share the space.", "Our own script averages the atoms' charges, and gives any maximum of the density on a bond between two like atoms of a non-metal or metalloid to those atoms.", "The values leave out spin–orbit coupling.", "The remaining notes are on the crystal's structure and ground state.", "A partly filled 5f shell has several states in r²SCAN, and a calculation can end in one that is up to 0.1 eV per atom above the lowest, with another gap and another ranking of the magnetic orders.", "With moments on an open 5f shell, the gap in r²SCAN+rVV10 was typically one to two thirds of HSE06's in our tests, both without spin–orbit coupling, which may narrow them.", "With spin–orbit coupling a gap in r²SCAN+rVV10 is usually too narrow, so it needn't be nearer the real one than the gap without.", "r²SCAN+rVV10 can choose the wrong magnetic order, or give one to a crystal that really has none."], "caution": "The crystal's structure or ground state is in some doubt; see the notes after the results.", "values": {"mean_charges_e": {"Tl": 0.45, "Pu": 1.57, "Sb": 0.68, "Te": -0.71}, "mean_basin_volumes_Å3": {"Tl": 31.9, "Pu": 23.8, "Sb": 25.6, "Te": 39.9}}, "structure": {"cell": {"a": 7.798, "b": 13.302, "c": 8.294, "beta": 107.57}, "sites": [["Tl", "2a", 0, 0, 0], ["Tl", "4g", 0, 0.3372, 0], ["Pu", "2d", 0, 0.5, 0.5], ["Sb", "4h", 0, 0.1668, 0.5], ["Te", "4i", 0.2303, 0, 0.7132], ["Te", "8j", 0.2445, 0.3311, 0.7218]], "relaxed_in": "r²SCAN+rVV10", "starting_structure": "a calculated one from the Alexandria database"}, "ground_state": {"method": "r²SCAN+rVV10", "program": "our DFT code", "energy_above_hull_meV_per_atom": 9, "magnetic_order": "antiferromagnetic"}, "notes_on_the_results": {"notes": ["The remaining notes are on the crystal's structure and ground state.", "The ground state's moments on plutonium are the spins alone, without the orbital moments that spin–orbit coupling brings. The real moments on plutonium, and their order, may be quite different, or they may vanish.", "The ground state's band edges weren't searched for again with spin–orbit coupling, so its gap with that may be too wide."]}, "run_times": {"this_property": ["Our DFT code, r²SCAN+rVV10 single point with Bader charges (24 atoms, 60 k-points, spin-polarised): 3.6 min on 16 vCPUs (Intel Xeon)."]}}